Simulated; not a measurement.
{"formula": "CsBiMgSe3", "space_group": "P2_1/m", "property": "band gap", "method": {"name": "HSE06, without phonons or spin–orbit coupling, but for the values that name the coupling", "program": "dft", "known_error": "In our tests on 56 compounds of Tl, Pb or Bi, HSE06 without spin–orbit coupling missed the measured gap by 0.5 eV on average, and was usually too wide."}, "notes": ["HSE06's band edges were sought on its k-mesh, at points where the ground state's bands lie at or near their edges, and where its own levels pointed to a narrower gap. So a place that symmetry doesn't fix is usually taken from those bands, and is only rough.", "The change that spin–orbit coupling makes to the gap is from HSE06 made self-consistent with it.", "In our tests on 16 gaps under 4 eV, HSE06 with the coupling was 0.2 eV narrower than measured on average, and it can be 1 eV narrower in an ionic crystal.", "Coordinates of k are in the reciprocal axes of the conventional cell."], "values": {"band_gap_eV": 2.24, "gap_type": "indirect", "valence_top_at": "near k = (0, 0.2, 0.5)", "conduction_bottom_at": "zone-boundary point k = (0.5, 0, −0.5)", "least_direct_gap_eV": 2.5, "least_direct_gap_at": "zone-boundary point k = (0.5, 0, 0)", "band_gap_with_spin_orbit_eV": 1.64, "least_direct_gap_with_spin_orbit_eV": 1.87}, "structure": {"cell": {"a": 9.702, "b": 4.304, "c": 10.251, "beta": 109.24}, "sites": [["Cs", "2e", 0.2091, 0.25, 0.2423], ["Bi", "2e", 0.6663, 0.25, 0.1252], ["Mg", "2e", 0.0891, 0.25, 0.6124], ["Se", "2e", 0.1247, 0.25, 0.8707], ["Se", "2e", 0.5339, 0.25, 0.8423], ["Se", "2e", 0.8117, 0.25, 0.4643]], "relaxed_in": "r²SCAN+rVV10", "starting_structure": "a calculated one from the Alexandria database"}, "ground_state": {"method": "r²SCAN+rVV10", "program": "dft", "energy_above_hull_meV_per_atom": 24, "band_gap_eV": 1.93, "band_gap_with_spin_orbit_eV": 1.36, "magnetic_order": "none"}, "run_times": {"this_property": ["HSE06 single point with band energies, 2 runs (12 atoms): 21 s (12 k-points, bands at 4 k-points) and 56 s (30 k-points, bands at 7 k-points) on 16 vCPUs (Intel Xeon).", "HSE06+SOC single point with band energies (12 atoms, 12 k-points, bands at 4 k-points): 2.1 min on 32 vCPUs (Intel Xeon).", "Together these used 88 vCPU-minutes."]}}